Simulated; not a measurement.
{"formula": "C3H9ClN4O7", "space_group": "P-1", "property": "effective masses", "method": {"name": "r²SCAN+rVV10 without spin–orbit coupling or phonons, as the bare bands' conductivity masses, averaged over each edge's carriers at 300 K", "program": "The DFT code and BoltzTraP2 26.3.1"}, "notes": ["A carrier's mass is the harmonic mean over directions.", "The distance to the next band is the least at one k-point, among the states within 0.1 eV of the edge.", "A density-of-states mass gives the effective density of states at 300 K, and can lie under the conductivity mass where a band isn't parabolic.", "Values are capped at 50 mₑ. A heavier mass is only rough, and the interpolation's noise can make it far too light.", "Coordinates of k are in the reciprocal axes of the conventional cell.", "The remaining notes are on the crystal's structure and ground state.", "In a crystal of molecules, the gap in r²SCAN+rVV10 was typically 35 to 45% narrower than by G₀W₀ in our tests."], "caution": "Some of these results are doubtful; see the notes after them.", "structure": {"cell": {"a": 6.663, "b": 7.787, "c": 9.886, "alpha": 89.37, "beta": 99.66, "gamma": 114.94}, "sites": [["C", "2i", 0.1588, 0.3483, 0.2626], ["C", "2i", 0.2094, 0.5395, 0.1995], ["C", "2i", 0.3217, 0.7108, 0.2993], ["H", "2i", 0.0251, 0.2014, 0.0709], ["H", "2i", 0.0652, 0.935, 0.8033], ["H", "2i", 0.0522, 0.5439, 0.1494], ["H", "2i", 0.1014, 0.3413, 0.3604], ["H", "2i", 0.17, 0.7744, 0.8481], ["H", "2i", 0.3044, 0.3161, 0.2769], ["H", "2i", 0.3149, 0.5602, 0.1216], ["H", "2i", 0.3187, 0.5483, 0.8506], ["H", "2i", 0.4963, 0.7356, 0.9257], ["O", "2i", 0.0011, 0.6204, 0.3947], ["O", "2i", 0.2672, 0.9902, 0.2969], ["O", "2i", 0.2974, 0.0753, 0.6366], ["O", "2i", 0.3215, 0.7456, 0.5359], ["O", "2i", 0.357, 0.9051, 0.1157], ["O", "2i", 0.3678, 0.6854, 0.8504], ["O", "2i", 0.4001, 0.3738, 0.5989], ["N", "2i", 0.026, 0.8004, 0.835], ["N", "2i", 0.2046, 0.6902, 0.4236], ["N", "2i", 0.3146, 0.8873, 0.2309], ["N", "2i", 0.4327, 0.2397, 0.6407], ["Cl", "2i", 0.2166, 0.2536, 0.911]], "relaxed_in": "r²SCAN+rVV10", "starting_structure": "a measured one from the Crystallography Open Database"}, "values": {"electron_mass_mₑ": 10, "electron_masses_by_direction_mₑ": {"at 5° from [110]": 4.1, "at 15° from [1−10]": 25, "at 4° from the normal to the ab plane": "over 50"}, "electron_density_of_states_mass_mₑ": 12, "effective_density_of_conduction_states_at_300_K_per_cm3": 1e+21, "conduction_bottom_at": "near k = (0.24, 0.29, 0.34)", "distance_to_the_next_conduction_band_eV": 0.0, "hole_mass_mₑ": "over 50", "hole_masses_by_direction_mₑ": {"at 2° from [110]": "over 50", "at 9° from [1−10]": "over 50", "at 2° from the normal to the ab plane": "over 50"}, "hole_density_of_states_mass_mₑ": 25, "effective_density_of_valence_states_at_300_K_per_cm3": 3.2e+21, "valence_top_at": "zone-boundary point k = (0.5, −0.5, 0)", "distance_to_the_next_valence_band_eV": 0.03}, "ground_state": {"method": "r²SCAN+rVV10", "program": "dft", "energy_above_hull_meV_per_atom": 550, "magnetic_order": "none"}, "notes_on_the_results": {"notes": ["Electrons, whose edge lies at a point near k = (0.24, 0.29, 0.34): 4.11 mₑ at 5° from [110], 24.7 at 15° from [1−10] and 96 at 4° from the normal to the ab plane, with a harmonic mean of 10.2. Their density-of-states mass, with all bands and valleys, is 11.8 mₑ. At the edge's own wavevector, the next band lies 0.14 eV higher. Among the states within 0.1 eV of the edge, that vertical distance falls to zero.", "Holes, whose edge lies at the zone-boundary point k = (0.5, −0.5, 0): 59 mₑ at 2° from [110], 170 at 9° from [1−10] and 400 at 2° from the normal to the ab plane, with a harmonic mean of 120. Their density-of-states mass, with all bands and valleys, is 25.4 mₑ. At the edge's own wavevector, the next band lies 0.07 eV lower. Among the states within 0.1 eV of the edge, that vertical distance falls to about 0.03 eV.", "HSE06 puts the valence top at Γ, so the holes' masses may differ from these."], "on_the_method": {"known_error": "We have no test on crystals of molecules or on bands as narrow as its electrons' and holes', whose masses depend strongly on the functional, and whose real carriers often hop as small polarons."}}, "run_times": {"this_property": ["r²SCAN+rVV10 single point with band energies, 5 runs (48 atoms, 24 k-points): from 8 s (bands at 2 k-points) to 35 s (bands at 320 k-points) on 16 vCPUs, summing to 2.3 min.", "BoltzTraP2, band interpolation and Boltzmann transport (48 atoms, 12 bands, 341 irreducible k-points): 5 s on 4 vCPUs (Intel Xeon).", "Together these used 37 vCPU-minutes."]}}